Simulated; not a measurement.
{"formula": "Zr4VZn3", "space_group": "P4/mmm", "property": "magnetic ground state among collinear orders", "method": {"name": "r²SCAN", "program": "dft", "known_error": "On metals of V to Ni other than oxides and halides in our tests, it told rightly whether a magnet has a net moment or is an antiferromagnet in 82 of 96, made strong magnets' net moments 14% too large on average, and gave moments to 13 of 22 that have no magnetic order. Its competing phases and elements may have used any of our builds. Put on one zero, their energies agreed within 0.13 meV per atom in nine of ten, but about one magnetic run in fifty ended in another state."}, "notes": ["The moments are spins alone, and a site's is that within a sphere whose radius is about 0.4 of its atom's shortest bond.", "Plain r²SCAN's moments in the antiferromagnetic metals that we tested were about right where the measured ones are large, but 1 to 2 μB too high where those are about 2 μB or less. Plain r²SCAN also gives moments, small or large, to many metals that have no magnetic order."], "caution": "Some of these results are doubtful; see the notes after them.", "structure": {"cell": {"a": 3.346, "c": 13.336}, "sites": [["Zr", "2g", 0, 0, 0.1277], ["Zr", "2g", 0, 0, 0.3762], ["V", "1c", 0.5, 0.5, 0], ["Zn", "1d", 0.5, 0.5, 0.5], ["Zn", "2h", 0.5, 0.5, 0.2517]], "relaxed_in": "r²SCAN", "starting_structure": "a calculated one from the Alexandria database"}, "values": {"magnetic_order": "antiferromagnetic", "kind_of_order_is_decided_in_this_method": true, "net_moment_μB_per_formula_unit": 0.0, "site_moments_μB": {"V": [2.37, -2.37]}, "list_of_orders": [{"order": "spins opposed in all of the V–V pairs at 3.35 Å and half at 13.26 Å", "energy_meV_per_magnetic_atom": -82}, {"order": "the ground state's order (spins opposed in all of the V–V pairs at 3.35 Å and none at 13.26 Å)", "energy_meV_per_magnetic_atom": -80}, {"order": "spins opposed in all of the V–V pairs at 3.35 Å and all at 13.26 Å", "energy_meV_per_magnetic_atom": -78}, {"order": "parallel spins", "energy_meV_per_magnetic_atom": 0}]}, "ground_state": {"method": "r²SCAN", "program": "dft", "energy_above_hull_meV_per_atom": 0}, "notes_on_the_results": {"notes": ["By their coarse meshes of k-points, the list's energies can be several meV off.", "Spins are opposed in all of the V–V pairs at 3.35 Å and in none at 4.73 Å. The spins form alternating (110) layers, 2.4 Å apart.", "This is the lowest state found from eight collinear starts. The list's distances and energies, per V, are from rougher runs with fewer k-points, on the structure relaxed from parallel spins. With the two compared states relaxed and with the full k-points, this state lies 101 meV per V below parallel spins. The order that is lowest in the list ends 0.6 meV per V above this one. The list leaves out further states, from +1.8 up."]}}